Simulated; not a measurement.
{"formula": "NaNbCl6", "space_group": "P2_1/c", "property": "orbital make-up of the electronic states", "method": {"name": "r²SCAN+rVV10, with Löwdin's projections of the states", "program": "our DFT code", "known_error": "In our tests on 61 crystals, our DFT code and VASP agreed within 0.05 eV on a centre and 1 point on a share nine times in ten, but another choice of orbitals often changes a share by 10 to 60% of itself, and typically moves a centre by 0.1 eV, or by 0.3 for an early metal's d and 0.7 for a metal's p."}, "notes": ["Our DFT code projects the states on free atoms' orbitals, made orthogonal by Löwdin's method, and our own script averages over energy, so counts and shares are approximate.", "A shell's centre is the mean energy of the middle 80% of its filled states, over all its element's atoms, and its marks are the means around their 10% and 90% points. Its count includes its share of the bonds, so a formally empty shell has one too.", "Energies are from the valence-band top, and states are counted down to −17 eV. A shell may have gaps between its marks, so its centre is a mean and needn't be a level. Weight in a distant band can pull a mark far out, and the centre too.", "The shares of the highest filled and the lowest empty state are means over any states that are degenerate with them. Those within 0.3 eV can differ, since a flatter band nearby can outweigh that state.", "The rest of the states lies in shells that aren't named, such as most elements' outer s, or in no orbital, as between the atoms. Most metals' empty p shells aren't projected on, so their neighbours' counts and shares take in part of that weight.", "The remaining notes are on the crystal's structure and ground state.", "The gap of a halide in r²SCAN+rVV10 is typically 25 to 35% too narrow, by our tests."], "structure": {"cell": {"a": 6.308, "b": 6.79, "c": 18.73, "beta": 91.15}, "sites": [["Na", "4e", 0.2033, 0.1878, 0.2527], ["Nb", "4e", 0.2592, 0.7145, 0.6129], ["Cl", "4e", 0.0506, 0.0345, 0.8461], ["Cl", "4e", 0.0816, 0.0097, 0.654], ["Cl", "4e", 0.1056, 0.7472, 0.0028], ["Cl", "4e", 0.3835, 0.6826, 0.7391], ["Cl", "4e", 0.4146, 0.0852, 0.0889], ["Cl", "4e", 0.4409, 0.1052, 0.4107]], "relaxed_in": "r²SCAN+rVV10", "starting_structure": "a measured one from the Crystallography Open Database"}, "values": {"filled_shells": {"Nb 4d": {"electrons_per_atom": 3.4, "centre_eV": null, "lower_mark_eV": null, "upper_mark_eV": -2.1}, "Cl 3p": {"electrons_per_atom": 5.3, "centre_eV": -1.55, "lower_mark_eV": -3.3, "upper_mark_eV": -0.3}}, "shares_within_0.3_eV_of_the_valence_band_top_percent": {"Cl 3p": 99, "the rest": 1}, "shares_within_0.3_eV_of_the_conduction_band_bottom_percent": {"Nb 4d": 67, "Cl 3p": 28, "the rest": 4}, "shares_of_the_highest_filled_state_percent": {"Cl 3p": 99}, "shares_of_the_lowest_empty_state_percent": {"Nb 4d": 70, "Cl 3p": 25, "the rest": 5}}, "ground_state": {"method": "r²SCAN+rVV10", "program": "our DFT code", "energy_above_hull_meV_per_atom": 0, "magnetic_order": "none"}, "notes_on_the_results": {"notes": ["Part of Nb 4d lies far down, among the s bands, which pull its lower mark down to −11.0 eV, and can pull its centre too, which comes out at −3.47 eV, so neither is given as a value."]}, "run_times": {"this_property": ["Our DFT code, r²SCAN+rVV10 single point with density of states (32 atoms, 48 k-points, 216-point k-mesh for the density of states): 89 s on 16 vCPUs (AMD EPYC)."]}}